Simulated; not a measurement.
{"formula": "Rb4LaNd3Se8", "space_group": "R-3m", "property": "relaxed structure and formation energy", "method": {"name": "r²SCAN+rVV10", "program": "our DFT code"}, "notes": ["A learned potential took the relaxation's first steps, and DFT finished it. No distortion of lower symmetry was looked for, except any that an order of spins or orbitals brings, so the crystal may be unstable against one.", "The hull is built from a list of measured and predicted phases of these elements, in the same method. Most of those were relaxed by a learned potential and then loosely by DFT, which in a few left the potential's cell as it was.", "A label such as Rb1 counts that element's sites, in the structure's order.", "The formation energy is relative to bcc Rb, double hcp La, double hcp Nd and trigonal Se.", "Our list of phases has no other structure of this formula, so none was compared.", "Nd is calculated as trivalent, with its 4f electrons held in the core, so their moment and levels are left out. Its PAW file is pslibrary's, regenerated with an added f projector that was set by agreement with VASP.", "Holding 4f in the core leaves false steps in formation energy from one lanthanide to the next. The energy above the hull mostly cancels these steps. A frozen 4f shell overstates the lanthanides' contraction. In our r²SCAN tests against measured cells, insulators' volumes were typically 2% too large with Pr or Nd and 1 to 2% too small with Dy to Tm, against 0.5% too large with Y, La or Lu.", "The gap in r²SCAN+rVV10 is usually too narrow, but the 4f levels that are left out, above all Pr's and Tb's, can really lie inside a wide gap, and make the real one narrower still."], "caution": "Some of these results are doubtful; see the notes after them.", "structure": {"cell": {"a": 8.722, "c": 23.721}, "sites": [["Rb", "3a", 0, 0, 0], ["Rb", "9e", 0.5, 0, 0], ["La", "3b", 0, 0, 0.5], ["Nd", "9d", 0.5, 0, 0.5], ["Se", "6c", 0, 0, 0.2344], ["Se", "18h", 0.1648, 0.8352, 0.0986]], "relaxed_in": "r²SCAN+rVV10", "before_relaxation": {"source": "a calculated one from the Alexandria database", "space_group": "R-3m", "cell": {"a": 8.801, "c": 24.066}, "sites": [["Rb", "3a", 0, 0, 0], ["Rb", "9e", 0.5, 0, 0], ["La", "3b", 0, 0, 0.5], ["Nd", "9d", 0.5, 0, 0.5], ["Se", "6c", 0, 0, 0.2336], ["Se", "18h", 0.165, 0.835, 0.0996]]}}, "values": {"formation_energy_eV_per_atom": -2.039, "energy_above_hull_meV_per_atom": 1, "band_gap_eV": 2.26, "density_g_per_cm3": 4.93, "volume_Å3_per_atom": 32.56, "magnetic_order_without_4f_moments": "none", "dimensions_of_bonding": 3, "is_polar": false, "nearest_neighbours_Å": {"Nd–Se": 2.98, "La–Se": 3.01, "Rb–Se": 3.42}, "neighbours": {"Rb1": "6 Se at 3.42 Å [RbSe₆ octahedron, angles 78 to 102°]", "Rb2": "6 Se (2 at 3.44 and 4 at 3.45 Å) [RbSe₆ octahedron, angles 79 to 101°]", "La": "6 Se at 3.01 Å [LaSe₆ octahedron, angles 86 to 94°]", "Nd": "6 Se (4 at 2.98 and 2 at 2.99 Å) [NdSe₆ octahedron, angles 86 to 94°]", "Se1": "3 Nd at 2.99 Å and 3 Rb at 3.44 Å", "Se2": "2 Nd at 2.98 Å, 1 La at 3.01 Å and 3 Rb (1 at 3.42 and 2 at 3.45 Å)"}, "lowest_mixture_of_other_formulas": [{"formula": "RbNdSe2", "space_group": "R-3m", "share_of_atoms": 0.75, "formation_energy_eV_per_atom": -2.024, "structure_is_from": "the Materials Project"}, {"formula": "RbLaSe2", "space_group": "R-3m", "share_of_atoms": 0.25, "formation_energy_eV_per_atom": -2.088, "structure_is_from": "the Materials Project"}], "energy_above_that_mixture_meV_per_atom": 1}, "notes_on_the_results": {"notes": ["Through its 6 Se, La shares edges with 6 Nd. Through its 6 Se, Nd shares edges with 2 La and 4 Nd. That count leaves out Rb.", "No moments survive from a start with parallel spins.", "Whether the band gap is direct is left open, since the calculated cell is nearly 4 copies of a smaller one, whose bands it folds together."], "on_the_method": {"known_error": "On compounds with a large volume per atom in our tests, it missed measured formation enthalpies by 0.06 eV per atom and volumes by 1.7% on average. Its competing phases and elements may have used any of our builds. Put on one zero, their energies agreed within 0.13 meV per atom in nine of ten, but about one magnetic run in fifty ended in another state."}}, "run_times": {"relaxation_and_ground_state": ["The learned potential PET-OMat, first guess at the structure, which DFT may not use (16 atoms): 6 s on 4 vCPUs (AMD EPYC).", "Our DFT code, r²SCAN+rVV10 single point (16 atoms, 25 k-points, spin-polarised): 17 s on 4 vCPUs (Intel Xeon).", "Our DFT code, r²SCAN+rVV10 single point (16 atoms, 108 k-points): 14 s on 16 vCPUs (Intel Xeon).", "Our DFT code, r²SCAN+rVV10 relaxation (16 atoms, 25 k-points, 5 steps): 13 s on 16 vCPUs (Intel Xeon).", "Our DFT code, r²SCAN+rVV10 single point with band energies (16 atoms, 25 k-points, bands at 28 k-points): 12 s on 16 vCPUs (Intel Xeon).", "Our DFT code, r²SCAN+rVV10 single point with band energies (16 atoms, 25 k-points, bands at 3 k-points): 14 s on 4 vCPUs (Intel Xeon).", "Together these used 13 vCPU-minutes."]}}